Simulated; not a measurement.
{"formula": "ZnS", "space_group": "P3m1", "property": "orbital make-up of the electronic states", "method": {"name": "r²SCAN, with Löwdin's projections of the states", "program": "our DFT code", "known_error": "In our tests on 61 crystals, our DFT code and VASP agreed within 0.05 eV on a centre and 1 point on a share nine times in ten, but another choice of orbitals often changes a share by 10 to 60% of itself, and typically moves a centre by 0.1 eV, or by 0.3 for an early metal's d and 0.7 for a metal's p."}, "notes": ["Our DFT code projects the states on free atoms' orbitals, made orthogonal by Löwdin's method, and our own script averages over energy, so counts and shares are approximate.", "A shell's centre is the mean energy of the middle 80% of its filled states, over all its element's atoms, and its marks are the means around their 10% and 90% points. Its count includes its share of the bonds, so a formally empty shell has one too.", "In our tests against measurement (in arXiv:1505.05245 and arXiv:2007.11150), r²SCAN put the d states of Zn and Cd 1.6 to 3.2 eV too high.", "Energies are from the valence-band top, and states are counted down to −17 eV. A shell may have gaps between its marks, so its centre is a mean and needn't be a level. Weight in a distant band can pull a mark far out, and the centre too.", "The shares of the highest filled and the lowest empty state are means over any states that are degenerate with them. Those within 0.3 eV can differ, since a flatter band nearby can outweigh that state.", "The remaining notes are on the crystal's structure and ground state.", "The gap in r²SCAN is typically 20 to 30% too narrow, by our tests."], "caution": "Some of these results are doubtful; see the notes after them.", "structure": {"cell": {"a": 3.809, "c": 24.932}, "sites": [["Zn", "1a", 0, 0, 0], ["Zn", "1a", 0, 0, 0.2502], ["Zn", "1a", 0, 0, 0.5004], ["Zn", "1b", "1/3", "2/3", 0.125], ["Zn", "1b", "1/3", "2/3", 0.3754], ["Zn", "1b", "1/3", "2/3", 0.7502], ["Zn", "1c", "2/3", "1/3", 0.6252], ["Zn", "1c", "2/3", "1/3", 0.8752], ["S", "1a", 0, 0, 0.0936], ["S", "1a", 0, 0, 0.3439], ["S", "1a", 0, 0, 0.594], ["S", "1b", "1/3", "2/3", 0.2187], ["S", "1b", "1/3", "2/3", 0.4691], ["S", "1b", "1/3", "2/3", 0.8439], ["S", "1c", "2/3", "1/3", 0.7188], ["S", "1c", "2/3", "1/3", 0.9688]], "relaxed_in": "r²SCAN", "starting_structure": "a calculated one from the Materials Project"}, "values": {"filled_shells": {"Zn 3d": {"electrons_per_atom": 10.0, "centre_eV": -6.14, "lower_mark_eV": -6.5, "upper_mark_eV": -5.2}, "S 3p": {"electrons_per_atom": 5.2, "centre_eV": -2.63, "lower_mark_eV": -5.8, "upper_mark_eV": -0.9}}, "shares_within_0.3_eV_of_the_valence_band_top_percent": {"S 3p": 88, "Zn 3d": 10, "the rest": 2}, "shares_within_0.3_eV_of_the_conduction_band_bottom_percent": {"S 3p": 5, "the rest": 95}, "shares_of_the_highest_filled_state_percent": {"S 3p": 89, "Zn 3d": 10, "the rest": 1}, "shares_of_the_lowest_empty_state_percent": {"the rest": 100}}, "ground_state": {"method": "r²SCAN", "program": "our DFT code", "energy_above_hull_meV_per_atom": 0, "magnetic_order": "none"}, "notes_on_the_results": {"notes": ["The rest of the states lies in shells that aren't named, such as most elements' outer s, or in no orbital, as between the atoms. At the conduction-band bottom it is so large that the named shells are a poor description. Most metals' empty p shells aren't projected on, so their neighbours' counts and shares take in part of that weight."]}, "run_times": {"this_property": ["Our DFT code, r²SCAN single point with density of states (16 atoms, 192 k-points, 867-point k-mesh for the density of states): 59 s on 16 vCPUs (AMD EPYC)."]}}